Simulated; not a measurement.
{"formula": "ScRhIn", "space_group": "Pnma", "property": "electric field gradients and quadrupole couplings", "method": {"name": "r²SCAN", "program": "dft", "known_error": "In our tests on 74 crystals, 83 quadrupole couplings of various elements lay typically 10% from the measured ones, and within 25% four times in five, though small ones can be far off."}, "notes": ["The gradients are for atoms at rest. Vzz is the tensor's principal value of largest size. A coupling is the size of eQVzz/h, for the isotope's tabulated quadrupole moment Q (Stone, IAEA, INDC(NDS)-0833, 2021).", "Spin–orbit coupling is left out, which can move the gradients at and beside In. In our tests it moved some heavy elements' by next to nothing, and Bi's in Bi₂Se₃ by over half."], "caution": "Some of these results are doubtful; see the notes after them.", "values": {"sites": {"Sc": {"Vzz_1e21_V_per_m2": 3.56, "asymmetry": 0.03, "isotope": "45Sc", "quadrupole_coupling_size_MHz": 18.9, "highest_NQR_line_MHz": 4.06}, "Rh": {"Vzz_1e21_V_per_m2": -11.0, "asymmetry": 0.53}, "In": {"Vzz_1e21_V_per_m2": -15.4, "asymmetry": 0.05, "Vzz_axis": "at 23° to its shortest bond (to Rh)", "isotope": "115In", "quadrupole_coupling_size_MHz": 287, "highest_NQR_line_MHz": 47.8}}}, "structure": {"cell": {"a": 6.61, "b": 3.908, "c": 8.902}, "sites": [["Sc", "4c", 0.0266, 0.25, 0.1801], ["Rh", "4c", 0.2526, 0.25, 0.8424], ["In", "4c", 0.1575, 0.25, 0.5509]], "relaxed_in": "r²SCAN", "starting_structure": "a calculated one from the Alexandria database"}, "ground_state": {"method": "r²SCAN", "program": "dft", "energy_above_hull_meV_per_atom": 71, "magnetic_order": "none"}, "notes_on_the_results": {"notes": ["Among the atoms of In, Vzz lies along 2 different directions.", "By Löwdin's projections, In's p orbital along the axis of Vzz holds 0.94 electrons, and the two across it 0.74 each on average. These counts move charge from anions to cations, so they compare only between sites with like neighbours, and to about 0.03 electron. In our tests such counts followed large changes of a gradient, but not always those of about 10%.", "At Sc and Rh, a coarser mesh of k-points may change the gradient by up to a quarter, or by 0.04 × 10²¹ V/m² where it is small."]}, "run_times": {"this_property": ["r²SCAN single point with electric field gradients (12 atoms, 840 k-points): 41 s on 16 vCPUs (Intel Xeon).", "r²SCAN single point with electric field gradients (12 atoms, 360 k-points): 22 s on 4 vCPUs (Intel Xeon).", "r²SCAN single point (12 atoms, 360 k-points): 34 s on 4 vCPUs (Intel Xeon).", "Together these used 15 vCPU-minutes."]}}